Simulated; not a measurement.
{"formula": "FeCo3Ga2", "space_group": "P4/mmm", "property": "a calculation that gave no result", "of": {"calculation": "the vibrations' shifts with pressure"}, "method": {"name": "the vibrations' shifts with pressure, for the crystal as relaxed in r²SCAN", "program": "dft"}, "notes": ["The remaining notes are on the crystal's structure and ground state.", "r²SCAN puts the magnetic metals Cr, Fe and Co too low in energy beside many of their compounds, so one that has been made can seem unstable, most of all where that element is among its competing phases.", "r²SCAN can give a metal moments that are too large, or that the real one lacks, and can choose the wrong order."], "caution": "Some of these results are doubtful; see the notes after them.", "structure": {"cell": {"a": 2.873, "c": 8.456}, "sites": [["Fe", "1a", 0, 0, 0], ["Co", "1d", 0.5, 0.5, 0.5], ["Co", "2h", 0.5, 0.5, 0.1613], ["Ga", "2g", 0, 0, 0.3319]], "relaxed_in": "r²SCAN", "starting_structure": "a calculated one from the Alexandria database"}, "ground_state": {"method": "r²SCAN", "program": "dft", "energy_above_hull_meV_per_atom": 25, "magnetic_order": "ferrimagnetic"}, "notes_on_the_results": {"notes": ["No shifts with pressure are given, since the cell's shape doesn't follow smoothly.", "The remaining notes are on the crystal's structure and ground state.", "Another structure of this formula, one built by analogy with a form of TiCo₃Ga₂, in space group P-3m1, lies 18 meV per atom below the crystal."]}, "run_times": {"this_calculation": ["r²SCAN relaxation in a fixed cell, 7 runs (6 atoms, 1,152 k-points, spin-polarised): from 10 s (2 steps) to 15 s (4 steps) on 16 vCPUs (AMD EPYC), summing to 86 s."]}}